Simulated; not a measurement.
{"formula": "RbUS3", "space_group": "Pm-3m", "property": "magnetic ground state among collinear orders", "method": {"name": "r²SCAN+rVV10", "program": "dft", "known_error": "On compounds of Ce, Yb and the actinides in our tests, it told rightly whether a magnet has a net moment or is an antiferromagnet in 29 of 41, and gave moments to 30 of 43 that have no magnetic order. Its competing phases and elements may have used any of our builds. Put on one zero, their energies agreed within 0.13 meV per atom in nine of ten, but about one magnetic run in fifty ended in another state."}, "notes": ["The moments are spins alone, and a site's is that within a sphere whose radius is about 0.4 of its atom's shortest bond.", "A partly filled 5f shell has several states in r²SCAN, and a calculation can end in one that is up to 0.1 eV per atom above the lowest, with another gap and another ranking of the magnetic orders.", "The moments on uranium are the spins alone, without the orbital moment, which opposes the spin and is usually as large or larger. The real moments on uranium, and their order, may be quite different, or they may vanish.", "r²SCAN puts the filled 5f levels of uranium too high and the empty ones too low, so the real gap may be much wider than r²SCAN's."], "caution": "Some of these results are doubtful; see the notes after them.", "structure": {"cell": {"a": 5.185}, "sites": [["Rb", "1a", 0, 0, 0], ["U", "1b", 0.5, 0.5, 0.5], ["S", "3c", 0, 0.5, 0.5]], "relaxed_in": "r²SCAN+rVV10", "starting_structure": "a calculated one from the Alexandria database"}, "values": {"magnetic_order": "antiferromagnetic", "kind_of_order_is_decided_in_this_method": true, "net_moment_μB_per_formula_unit": 0.0, "site_moments_μB": {"U": [1.2, -1.2]}, "list_of_orders_from_another_structure_or_filling": [{"order": "the ground state's order (spins opposed in all of the U–U pairs at 5.19 Å)", "energy_meV_per_magnetic_atom": -333}, {"order": "spins opposed in 2/3 of the U–U pairs at 5.19 Å", "energy_meV_per_magnetic_atom": -323}, {"order": "spins opposed in 1/3 of the U–U pairs at 5.19 Å", "energy_meV_per_magnetic_atom": -19.3}, {"order": "parallel spins", "energy_meV_per_magnetic_atom": 0}]}, "ground_state": {"method": "r²SCAN+rVV10", "program": "dft", "energy_above_hull_meV_per_atom": 0}, "notes_on_the_results": {"notes": ["By their coarse meshes of k-points, the list's energies can be several meV off.", "The runs in the list of orders had another structure, spin state or filling of the orbitals than the ground state, so their energies don't measure the coupling of its spins.", "Spins are opposed in all of the U–U pairs at 5.19 Å and in none at 7.33 Å. The spins form alternating (111) layers, 3.0 Å apart. The pairs that S bridges at over 140° are U–S–U at 5.19 Å (180°), all opposed.", "This is the lowest state found from nine collinear starts. The list's distances and energies, per U, are from rougher runs with fewer k-points, on the structure to which parallel spins first relaxed. With the full k-points, and relaxed only where that promised a gain, this state lies 292 meV per U below parallel spins. Relaxing this order promised next to no gain, so its structure is the one to which the parallel start relaxed. The list leaves out the state without moments, which lies at +348. In the list, the states at −19.3 and 0 are metals.", "Parallel spins stay a metal, where this order has a gap. They may have missed a filling of the orbitals that would give them one too, so the difference between the two may not be a coupling of the spins.", "Parallel spins gain 39 meV per U on leaving the crystal's symmetry, under which the electrons share a degenerate level's orbitals equally. That comes from filling some of those orbitals rather than others, together with the distortion, and mostly from the filling if the atoms hardly move. The comparison of the orders allows for it.", "Spin–orbit coupling, which the search of orders leaves out, splits an f shell's levels by itself, so the real crystal may gain nothing by distorting.", "Its bands and formation energy have no values with spin–orbit coupling, since the further runs for that didn't find the crystal's gap again, even without the coupling.", "The sizes of their spin moments in μB with the coupling, and in brackets without it, are: U 1.10 (1.10)."]}}